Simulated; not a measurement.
{"series": "WF3*, on the clean faces of conductors", "what_changes": "the face", "about": "These values are gathered from the members' own records, and the series may have further members that aren't given here. A pair of members is compared in the methods that have both. The methods disagree on it if two put it in opposite orders, each by more than any stated margin, and it's otherwise too close to tell if one is within that margin. Signs are counted likewise. A percentage is null where the mean size is within the margin. Agreement between methods doesn't show that they're right.", "quantities": [{"quantity": "the energy of WF3(g) → WF3*, in eV", "methods_and_checks": ["Plane-wave PAW DFT. rev-vdW-DF2 made the structures and vibrations, from starts that learned potentials proposed, and r²SCAN+rVV10, optB88-vdW and RPBE are single points on those structures. optB88-vdW is close kin to rev-vdW-DF2, so their agreement shows little, and RPBE has no dispersion, so it binds large fragments too weakly. A star marks what is adsorbed. Each fragment is alone in its cell on a clean face, where a film that grows is crowded and rough. Energies are electronic, with no zero-point energy unless they say so. Against 9 binding energies of H, O and small molecules on Ru, Rh and Ir, derived from measurements, the mean absolute error was 0.33 eV (29% of the mean size) in rev-vdW-DF2, 0.49 (43%) in r²SCAN+rVV10, 0.33 (29%) in optB88-vdW and 0.29 (25%) in RPBE. In rev-vdW-DF2, all of them were too strong. RPBE's error is mostly that of NH₃ and two alkanes, which it binds too weakly or not at all. In rev-vdW-DF2, 7 differences between them of over 0.2 eV (0.61 on average) were 25% off, and 100% had the right sign. So rev-vdW-DF2 missed our pass mark (0.2 eV and 25%, with differences under 50% off and 85% right in sign). Trends between faces are barely tested. No measured case had a halogen, a precursor or a large ligand, or was on Mo or a compound. In all 26 whole reactions that were checked against tabulated enthalpies (of metal halides, carbonyls and RuO₄), all four methods put the way from the gaseous precursor to the film too far uphill, by a mean 1.6 to 1.9 eV a molecule (47% to 57% of the mean size). Their spread doesn't show this error, and how it's shared among the steps is unknown."], "members": [{"member": "W(110)", "rev-vdW-DF2": -5.45, "r²SCAN+rVV10": -5.61, "optB88-vdW": -5.38, "RPBE": -4.23}, {"member": "tetragonal WSi₂(112)", "note": "In DFT 1 of its 5 starts didn't stay whole, and the lowest of those became WF* + 2 F*, so this minimum may be a high and short-lived one, whose energy is no guide to how strongly the face binds it.", "rev-vdW-DF2": -4.04, "r²SCAN+rVV10": -4.08, "optB88-vdW": -3.92, "RPBE": -2.87}], "agreement": {"margin": 0.05, "all methods but RPBE": {"on_each_member's_sign": {"agree": 2, "disagree": 0}, "on_each_pair's_order": {"agree": 1, "disagree": 0}}, "all methods": {"on_each_member's_sign": {"agree": 2, "disagree": 0}, "on_each_pair's_order": {"agree": 1, "disagree": 0}}, "r²SCAN+rVV10 against rev-vdW-DF2": {"on_each_member's_sign": {"agree": 2, "disagree": 0}, "on_each_pair's_order": {"agree": 1, "disagree": 0}, "mean_difference": -0.1, "mean_absolute_difference_as_percent_of_the_mean_size": 2.1, "mean_absolute_difference_in_changes_between_members_as_percent_of_their_mean_size": 8.5}, "optB88-vdW against rev-vdW-DF2": {"on_each_member's_sign": {"agree": 2, "disagree": 0}, "on_each_pair's_order": {"agree": 1, "disagree": 0}, "mean_difference": 0.095, "mean_absolute_difference_as_percent_of_the_mean_size": 2.0, "mean_absolute_difference_in_changes_between_members_as_percent_of_their_mean_size": 3.5}, "RPBE against rev-vdW-DF2": {"on_each_member's_sign": {"agree": 2, "disagree": 0}, "on_each_pair's_order": {"agree": 1, "disagree": 0}, "mean_difference": 1.19, "mean_absolute_difference_as_percent_of_the_mean_size": 25.2, "mean_absolute_difference_in_changes_between_members_as_percent_of_their_mean_size": 3.5}}}]}